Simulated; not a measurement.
{"formula": "EuF2", "space_group": "Fm-3m", "property": "the elastic constants, and the bulk, shear and Young's moduli", "method": {"name": "small strains, starting from the crystal as relaxed in BLYP", "program": "our DFT code", "run_in": "BLYP", "as_run": ["Our DFT code strained the relaxed crystal, in BLYP."], "in_general": "The cell is strained slightly along each independent direction, its atoms are relaxed, and the elastic constants are read from the stresses, in the ground state's own method and magnetic order. The moduli are Hill's means for a dense polycrystal at 0 K. They say how a perfect crystal gives at first, and nothing of when it yields or breaks. Our DFT code, VASP or ABINIT gives the forces and stresses, and our own scripts fit the constants to them. Outside our DFT code they also relax the atoms, and they correct VASP's stress for its cutoff.", "caveats": ["The ground state's runs didn't search the filling of the open d or f shell, so a state of lower energy, perhaps with a gap, may have been missed."]}, "notes": ["Our DFT code strained the relaxed crystal, in BLYP."], "values": {"bulk_modulus_in_GPa": 63, "shear_modulus_in_GPa": 29, "Young's_modulus_in_GPa": 75}, "structure": {"cell": {"a": 5.938}, "sites": [["Eu", "4a", 0, 0, 0], ["F", "8c", 0.25, 0.25, 0.25]], "relaxed_in": "BLYP", "starting_structure": "a measured one from the Crystallography Open Database"}, "notes_on_the_results": {"notes": ["Elastic constants in GPa (atoms relaxed under strains of about 2%): C₁₁ = 108, C₁₂ = 40.8, C₄₄ = 25.7.", "A polycrystal, by Hill's mean: bulk modulus 63.1 GPa, shear modulus 28.6 GPa, Young's modulus 74.5 GPa, Poisson's ratio 0.30."]}, "run_times": {"this_calculation": ["Our DFT code, BLYP relaxation in a fixed cell for the elastic constants, 2 runs (3 atoms, 18×18×18 k-mesh, spin-polarised, 3 steps): 25 to 75 s each on 16 vCPUs (Intel Xeon).", "Our DFT code, BLYP relaxation in a fixed cell for the elastic constants (3 atoms, 18×18×18 k-mesh, spin-polarised, 1 step): 10 s on 4 vCPUs (Intel Xeon).", "Together these used 27 vCPU-minutes."]}}